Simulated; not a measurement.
{"formula": "Ti2Fe2Co2GaAl", "space_group": "P-4m2", "property": "Mössbauer parameters", "of": {"nucleus": "57Fe"}, "method": {"name": "r²SCAN", "program": "dft", "known_error": "In our tests its isomer shifts missed 37 measured ones by 0.07 mm/s on average, and its splittings were typically a quarter off, but far more in FeSi, FeP and FeSe and where d orbitals are nearly degenerate."}, "notes": ["The parameters are for atoms at rest. Velocities are for the γ ray of 14.41 keV. The splitting has the sign of eQVzz, for the excited level's tabulated quadrupole moment Q of +160 mb (Stone, IAEA, INDC(NDS)-0833, 2021).", "The isomer shift is against α-iron, at room temperature, from the density at the nucleus by a straight line that is fitted to the measured shifts of 37 sites.", "Where the asymmetry is near 1, the signs and Vzz's axis say little.", "The remaining notes are on the crystal's structure and ground state.", "r²SCAN puts the magnetic metals Cr, Fe and Co too low in energy beside many of their compounds, so one that has been made can seem unstable, most of all where that element is among its competing phases.", "In an intermetallic compound, boride, carbide or silicide of a transition metal, the gap in r²SCAN can be too wide as well as too narrow."], "structure": {"cell": {"a": 4.072, "c": 5.76}, "sites": [["Ti", "1a", 0, 0, 0], ["Ti", "1c", 0.5, 0.5, 0.5], ["Fe", "2g", 0, 0.5, 0.2512], ["Co", "2g", 0, 0.5, 0.7483], ["Ga", "1b", 0.5, 0.5, 0], ["Al", "1d", 0, 0, 0.5]], "relaxed_in": "r²SCAN", "starting_structure": "a calculated one from the Open Quantum Materials Database"}, "values": {"sites": {"Fe": {"isomer_shift_mm_per_s": 0.1, "quadrupole_splitting_mm_per_s": 0.0, "Vzz_1e21_V_per_m2": 0.009, "asymmetry": 0.89, "Vzz_axis": "at right angles to c"}}}, "ground_state": {"method": "r²SCAN", "program": "dft", "energy_above_hull_meV_per_atom": 36, "magnetic_order": "none"}, "notes_on_the_results": {"notes": ["By Löwdin's projections, Fe's d orbitals hold 7.07 electrons, and dxy + dx²−y² − (dxz + dyz)/2 − dz² is 0.00, with z along the axis of Vzz. These counts move charge from anions to cations, so they compare only between sites with like neighbours, and to about 0.03 electron. A positive imbalance makes Vzz more positive, but uneven p orbitals, which aren't counted, often outweigh it."]}, "run_times": {"this_property": ["r²SCAN single point with electric field gradients (8 atoms, 392 k-points): 18 s on 4 vCPUs (AMD EPYC).", "r²SCAN single point (8 atoms, 392 k-points): 19 s on 4 vCPUs (AMD EPYC).", "Together these used 2.5 vCPU-minutes."]}}